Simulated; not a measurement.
{"material": "amorphous Ge₄₈Se₅₂", "family": "infrared chalcogenide glasses", "design": {"base": "Ge", "second": "Se", "second_percent": 52, "third": null, "third_percent": 0, "fourth": null, "fourth_percent": 0}, "nominal_atomic_percent": {"Ge": 48.0, "Se": 52.0}, "method": "One cell of this glass, which learned potentials quenched from the melt and DFT then relaxed. One cell's values scatter about the glass's. The melts were cooled under a load, which was chosen to bring six trial glasses near their measured densities. So fast a quench leaves more disorder than a real glass has, and the composition may really crystallise or unmix. VASP then calculated the cells in r²SCAN+rVV10 at one k-point, without spin. A cell counts as relaxed if no force is over 0.15 eV/Å. A learned potential proposes how the ions follow a strain or a field, and directions in which it slides are pinned. That can leave one cell's modulus a fifth too high. The moduli are Voigt's averages, an upper bound. Neighbours are counted within 0.4 Å of the sum of their covalent radii but not across four-membered rings, and their means are over the atoms. The mean bond length averages each kind of bond's median. The formation energy is from the elements' crystals and molecules, whose runs had their own cutoff and k-meshes, with no correction. The electrons' responses are plain r²SCAN's. The spectrum is of independent electrons on a finer mesh, with the empty bands raised by HSE06's shift. Tauc's line is fitted where α is 100,000 to 400,000 per cm. The index is at 1550 nm, from that spectrum alone. The index leaves out the defects' absorption, below the Tauc gap or under 0.25 eV in r²SCAN. A nearly gapless cell's index can be a fifth from the others'.", "check_against_measurements": {"summary": "Against measurements on chalcogenide films and glasses, this method's mean error, and its root-mean-square error in a change, were: density 3% low and 4% (32 cases, and 1 with no value); Young's modulus 14% low and 20% (32 cases); index 7% high and 11% (18 cases); dielectric constant κ 4% high and 24% (8 cases, and 2 with no value); Tauc gap 22% low and 29% (27 cases). Over amorphous materials of all sorts, they were 1% high and 2% for 50 bond lengths, and 1% high and 13% for 53 coordination numbers. Between like materials the Tauc gap did no better than predicting no change. There were too few cases to judge dielectric constant κ. No formation energy or thermal conductivity was compared.", "properties": {"density": {"bar": "met", "least_change_taken_as_resolved": "10%"}, "Young's modulus": {"bar": "missed, with an error in a change of 20%, against a bar of 13% and 44% for predicting no change", "least_change_taken_as_resolved": "22%"}, "refractive index": {"bar": "missed, with an error in a change of 11%, against a bar of 3.5% and 22% for predicting no change", "least_change_taken_as_resolved": "13%"}, "mean bond length": {"bar": "missed, with an error in a change of 2.7% among films, against a bar of 2% and 22% for predicting no change", "least_change_taken_as_resolved": "4%"}, "mean coordination number": {"bar": "missed, with an error in a change of 13% (15% among films), against a bar of 10% and 69% for predicting no change", "least_change_taken_as_resolved": "17%"}}, "failed": {"Tauc gap, between like materials": "an error in a change of 29%, against a bar of 9% and 24% for predicting no change"}}, "atoms_in_the_cell": {"Ge": 48, "Se": 52}, "density_g_per_cm3": 4.739, "youngs_modulus_gpa": 31.587, "mean_coordination": 2.92, "mean_bond_length_angstrom": 2.501, "formation_energy_ev_per_atom": -0.132, "bulk_modulus_gpa": 22.462, "shear_modulus_gpa": 12.479, "failures": [], "structure_from_the_learned_potential": {"cubic_cell_side_angstrom": 13.91, "positions_angstrom": {"Ge": [[10.89, 0.027, 9.733], [10.006, 5.034, 1.048], [10.778, 4.977, 4.359], [3.548, 7.44, 6.267], [4.08, 2.308, 10.257], [12.036, 13.832, 7.427], [10.191, 2.577, 7.75], [4.633, 12.303, 0.39], [13.54, 11.652, 3.745], [11.745, 1.463, 3.552], [0.134, 4.136, 2.421], [5.374, 10.418, 7.284], [11.976, 10.092, 6.826], [5.838, 1.313, 6.709], [9.072, 8.528, 8.548], [8.619, 10.346, 5.509], [5.208, 12.188, 9.785], [9.116, 6.371, 11.348], [8.515, 0.771, 10.248], [2.163, 7.645, 11.651], [6.959, 13.257, 0.16], [6.537, 3.505, 12.562], [11.324, 6.855, 2.307], [0.26, 10.872, 9.852], [1.312, 13.749, 1.518], [2.795, 3.362, 6.46], [10.568, 6.277, 8.003], [10.947, 12.316, 13.532], [0.173, 12.057, 12.744], [6.052, 12.823, 3.581], [4.95, 2.407, 3.488], [3.423, 10.573, 12.88], [2.858, 5.259, 4.23], [10.328, 2.514, 11.897], [5.318, 7.794, 11.064], [8.611, 10.735, 10.924], [12.746, 3.115, 8.76], [11.899, 9.248, 13.478], [1.063, 4.115, 9.687], [10.309, 9.997, 3.71], [12.187, 1.966, 0.979], [0.387, 7.261, 8.522], [1.233, 7.888, 1.491], [7.129, 1.096, 12.3], [2.697, 10.714, 4.849], [4.58, 5.801, 0.76], [8.08, 5.286, 13.301], [2.055, 9.887, 8.199]], "Se": [[7.396, 6.906, 9.721], [8.509, 11.458, 13.511], [10.316, 0.821, 5.991], [0.207, 1.038, 13.695], [3.574, 0.434, 1.107], [9.92, 8.474, 12.16], [4.808, 9.332, 5.107], [4.854, 3.479, 0.324], [10.2, 0.83, 13.859], [2.79, 5.064, 8.267], [6.453, 7.059, 13.707], [2.302, 6.19, 13.791], [2.304, 12.217, 11.407], [0.721, 6.4, 3.438], [13.421, 11.977, 6.497], [3.699, 1.297, 8.142], [0.25, 6.117, 10.856], [12.815, 5.794, 7.188], [7.946, 2.503, 8.762], [0.341, 0.191, 3.692], [9.43, 4.573, 6.541], [1.376, 8.818, 6.068], [4.666, 6.476, 2.998], [11.903, 8.673, 4.925], [11.719, 4.0, 13.461], [7.578, 0.221, 2.311], [12.833, 3.465, 4.554], [2.076, 2.741, 11.385], [5.238, 3.606, 5.771], [9.966, 11.235, 7.269], [12.4, 1.51, 10.876], [0.165, 9.399, 11.939], [4.955, 0.403, 11.514], [9.647, 8.629, 1.906], [10.737, 5.112, 10.164], [5.536, 4.179, 10.478], [7.106, 12.217, 5.634], [1.068, 11.426, 1.087], [12.941, 7.168, 0.366], [9.458, 3.488, 2.811], [2.552, 3.286, 2.775], [13.899, 1.385, 7.491], [5.188, 11.027, 2.354], [4.051, 8.482, 8.575], [5.683, 10.265, 11.526], [7.621, 12.629, 9.305], [4.341, 0.225, 4.686], [3.134, 11.817, 7.106], [11.02, 11.837, 10.903], [12.421, 9.029, 8.901], [11.163, 12.108, 3.079], [7.719, 8.369, 6.467]]}}, "structure_relaxed_by_dft": {"cubic_cell_side_angstrom": 13.857, "positions_angstrom": {"Ge": [[10.906, 0.058, 9.497], [9.995, 5.193, 1.014], [10.654, 5.197, 4.523], [3.45, 7.291, 6.21], [4.077, 2.424, 10.316], [11.956, 0.159, 6.94], [9.897, 2.391, 7.192], [4.707, 12.145, 0.342], [13.694, 11.615, 3.939], [10.415, 1.851, 3.49], [13.736, 3.805, 2.657], [5.716, 10.059, 7.191], [12.052, 10.181, 6.851], [6.156, 1.384, 6.776], [9.152, 8.528, 8.502], [8.727, 10.316, 5.425], [4.761, 12.82, 9.664], [9.084, 6.434, 11.258], [8.501, 0.742, 10.082], [2.167, 7.434, 11.518], [6.986, 13.165, 0.058], [6.624, 3.527, 12.556], [11.381, 6.941, 2.252], [0.497, 10.948, 9.963], [1.475, 13.545, 1.709], [2.728, 3.27, 6.242], [10.513, 6.265, 8.031], [10.91, 12.141, 13.351], [0.111, 12.321, 12.835], [6.057, 12.7, 3.535], [4.894, 2.291, 3.508], [3.452, 10.469, 12.732], [2.733, 5.044, 4.202], [10.337, 2.476, 11.959], [5.185, 7.704, 11.047], [8.45, 10.716, 10.773], [12.614, 3.118, 8.677], [12.085, 9.231, 13.223], [0.946, 4.008, 9.617], [10.433, 10.092, 3.668], [12.119, 1.747, 1.207], [0.352, 7.287, 8.439], [1.292, 7.736, 1.634], [7.23, 1.128, 12.206], [2.901, 10.717, 4.922], [4.588, 5.722, 0.782], [8.09, 5.393, 13.227], [2.341, 9.892, 8.329]], "Se": [[7.379, 7.02, 9.672], [8.394, 11.292, 13.367], [8.765, 1.385, 5.27], [0.333, 0.87, 13.79], [3.692, 0.324, 1.169], [10.061, 8.511, 11.905], [4.855, 9.071, 5.05], [4.936, 3.42, 0.372], [10.198, 0.665, 13.801], [2.761, 4.788, 8.213], [6.409, 7.081, 13.763], [2.327, 6.097, 13.779], [2.314, 12.306, 11.426], [0.608, 6.164, 3.558], [13.628, 11.946, 6.614], [3.986, 1.124, 8.303], [0.213, 6.043, 10.778], [12.708, 5.809, 7.109], [7.891, 2.574, 8.697], [0.644, 0.124, 3.853], [9.209, 4.74, 6.553], [1.471, 8.911, 6.214], [4.544, 6.299, 3.061], [11.912, 8.714, 4.968], [11.701, 3.881, 13.62], [7.607, 0.116, 2.238], [12.272, 3.213, 4.692], [1.997, 2.695, 11.344], [5.236, 3.562, 5.775], [10.011, 11.361, 7.159], [12.339, 1.519, 10.855], [0.432, 9.27, 11.892], [4.912, 0.612, 11.696], [9.762, 8.759, 1.836], [10.61, 5.012, 10.143], [5.532, 4.272, 10.522], [7.033, 12.009, 5.61], [1.063, 11.302, 1.06], [13.006, 7.145, 0.331], [9.006, 3.946, 2.841], [2.418, 3.075, 2.741], [0.09, 1.371, 7.605], [5.264, 10.858, 2.311], [4.156, 8.197, 8.484], [5.448, 10.131, 11.164], [7.315, 12.664, 9.248], [4.433, 0.138, 4.732], [3.531, 11.716, 7.196], [10.875, 11.827, 10.792], [12.427, 9.052, 8.9], [11.321, 12.232, 3.271], [7.913, 8.248, 6.311]]}}, "run_times": ["melt and quench on a learned NEP in LAMMPS, and an anneal on PET-MAD-S 1.6, 6 runs (100 atoms): 841 to 1,242 s each on 4 vCPUs (AMD EPYC, Intel Xeon).", "r²SCAN+rVV10 relaxation in VASP, 6 runs (100 atoms): 510 to 1,017 s each on 16 vCPUs (AMD EPYC, Intel Xeon).", "r²SCAN response to a field in VASP, 3 runs (100 atoms): 1,156 to 1,528 s each on 16 vCPUs (AMD EPYC, Intel Xeon).", "r²SCAN+rVV10 force constants in VASP, 3 runs (100 atoms): 444 to 748 s each on 16 vCPUs (AMD EPYC).", "r²SCAN+rVV10 elastic constants in VASP, 6 runs (100 atoms): 583 to 904 s each on 16 vCPUs (AMD EPYC, Intel Xeon).", "HSE06 levels in VASP, 4 runs (100 atoms): 135 to 229 s each on 16 vCPUs (AMD EPYC, Intel Xeon).", "r²SCAN optical spectrum in VASP, 4 runs (100 atoms): 331 to 587 s each on 16 vCPUs (AMD EPYC, Intel Xeon).", "r²SCAN response to a field in VASP, with no result: 46 s on 16 vCPUs (Intel Xeon)."]}